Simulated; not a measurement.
{"formula": "ZrV2B6", "space_group": "P6/mmm", "property": "magnetic ground state among collinear orders", "method": {"name": "r²SCAN", "program": "dft", "known_error": "On metals of V to Ni other than oxides and halides in our tests, it told rightly whether a magnet has a net moment or is an antiferromagnet in 82 of 96, made strong magnets' net moments 14% too large on average, and gave moments to 13 of 22 that have no magnetic order. Its competing phases and elements may have used any of our builds. Put on one zero, their energies agreed within 0.13 meV per atom in nine of ten, but about one magnetic run in fifty ended in another state."}, "notes": ["The moments are spins alone, and a site's is that within a sphere whose radius is about 0.4 of its atom's shortest bond.", "Plain r²SCAN's moments in the antiferromagnetic metals that we tested were about right where the measured ones are large, but 1 to 2 μB too high where those are about 2 μB or less. Plain r²SCAN also gives moments, small or large, to many metals that have no magnetic order."], "caution": "Some of these results are doubtful; see the notes after them.", "values": {"magnetic_order": "antiferromagnetic", "kind_of_order_is_decided_in_this_method": true, "net_moment_μB_per_formula_unit": 0.0, "site_moments_μB": {"V": [0.82, -0.82]}, "list_of_orders": [{"order": "the ground state's order (spins opposed in 2/3 of the V–V pairs at 3.05 Å)", "energy_meV_per_magnetic_atom": -14.8}, {"order": "spins opposed in all of the V–V pairs at 3.05 Å (0.5 μB on V)", "energy_meV_per_magnetic_atom": -2.7}, {"order": "no moments", "energy_meV_per_magnetic_atom": 0}]}, "structure": {"cell": {"a": 5.276, "c": 3.275}, "sites": [["Zr", "1a", 0, 0, 0], ["V", "2c", "1/3", "2/3", 0], ["B", "6k", 0.3394, 0, 0.5]], "relaxed_in": "r²SCAN", "starting_structure": "a calculated one from the Alexandria database"}, "ground_state": {"method": "r²SCAN", "program": "dft", "energy_above_hull_meV_per_atom": 89}, "notes_on_the_results": {"notes": ["By their coarse meshes of k-points, the list's energies can be several meV off.", "Spins are opposed in 2/3 of the V–V pairs at 3.05 Å and in all at 3.28 Å. Only some starts reach its moments, and DFT often gives such a metal moments that the real one lacks, so this one's may not be real.", "This is the lowest state found from 11 collinear starts. The list's distances and energies, per V, are from rougher runs with fewer k-points, on the structure relaxed from parallel spins. With the two compared states relaxed and with the full k-points, this state lies 19.1 meV per V below the state without moments."]}}